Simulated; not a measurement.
{"formula": "Sc2Ir2Ga3Al", "space_group": "Cm", "property": "Bader charges", "method": {"name": "r²SCAN, with Bader's analysis of the density", "program": "our DFT code", "known_error": "In our tests on over 100 crystals, our DFT code's and VASP's mean charges of an element differed by 0.01 e in the median, and by about 0.3 e at most, in perchlorates, where our DFT code's match a calculation with all the electrons."}, "notes": ["Sites are numbered by element in the order of the structure's list, and are given only where an element's atoms differ by 0.05 e or more.", "A Bader charge is not an oxidation state: in a salt it's usually smaller, and in an alloy it also counts how the atoms share the space.", "Our own script averages the atoms' charges, and gives any maximum of the density on a bond between two like atoms of a non-metal or metalloid to those atoms.", "Electrons between the atoms, as in an electride, count as an atom's unless the density has a maximum there.", "The values leave out spin–orbit coupling."], "values": {"mean_charges_e": {"Sc": 1.63, "Ir": -2.37, "Ga": -0.03, "Al": 1.58}, "charges_of_unlike_sites_e": {"Ir1": -2.55, "Ir2": -2.19, "Ga1": 0.04, "Ga2": -0.14, "Ga3": 0.0}, "mean_basin_volumes_Å3": {"Sc": 11.3, "Ir": 27.1, "Ga": 16.4, "Al": 8.8}}, "structure": {"cell": {"a": 9.597, "b": 4.161, "c": 6.749, "beta": 90.29}, "sites": [["Sc", "2a", 0, 0, 0], ["Sc", "2a", 0.1571, 0, 0.5054], ["Ir", "2a", 0.2819, 0, 0.0017], ["Ir", "2a", 0.8685, 0, 0.5055], ["Ga", "2a", 0.4422, 0, 0.7011], ["Ga", "2a", 0.4424, 0, 0.3021], ["Ga", "2a", 0.7094, 0, 0.8027], ["Al", "2a", 0.7217, 0, 0.1988]], "relaxed_in": "r²SCAN", "starting_structure": "a calculated one from the Open Quantum Materials Database"}, "ground_state": {"method": "r²SCAN", "program": "our DFT code", "energy_above_hull_meV_per_atom": 78, "magnetic_order": "none"}, "run_times": {"this_property": ["Our DFT code, r²SCAN single point with Bader charges (8 atoms, 768 k-points): 25 s on 16 vCPUs (AMD EPYC)."]}}